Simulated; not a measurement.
{"formula": "ScNb4Ru5", "space_group": "P4/mmm", "property": "relaxed structure and formation energy", "method": {"name": "r²SCAN", "program": "dft", "known_error": "On alloys and other crystals with few anions or none in our tests, it missed measured formation enthalpies by 0.05 eV per atom and volumes by 1.5% on average. Its competing phases and elements may have used any of our builds. Put on one zero, their energies agreed within 0.13 meV per atom in nine of ten, but about one magnetic run in fifty ended in another state."}, "notes": ["A learned potential took the relaxation's first steps, and DFT finished it. No distortion of lower symmetry was looked for, except any that an order of spins or orbitals brings, so the crystal may be unstable against one.", "The hull is built from a list of measured and predicted phases of these elements, in the same method. Most of those were relaxed by a learned potential and then loosely by DFT, which in a few left the potential's cell as it was.", "In our tests the cohesive energies of 22 transition metals missed by 0.4 eV per atom on average, and a compound carries its elements' errors in proportion.", "The states at the Fermi level are averaged over about 0.1 eV.", "A label such as Nb1 counts that element's sites, in the structure's order.", "The formation energy is relative to hcp Sc (ferromagnetic in r²SCAN, unlike the real metal; the moments lower that metal by about 40 meV per Sc atom), bcc Nb and hcp Ru.", "Our list of phases has no other structure of this formula, so none was compared.", "The calculation leaves out spin–orbit coupling, which is strong on Ru, and can change or remove the moments, and with them the order and any gap."], "caution": "Some of these results are doubtful; see the notes after them.", "structure": {"cell": {"a": 3.172, "c": 15.803}, "sites": [["Sc", "1a", 0, 0, 0], ["Nb", "2g", 0, 0, 0.2007], ["Nb", "2g", 0, 0, 0.4002], ["Ru", "1d", 0.5, 0.5, 0.5], ["Ru", "2h", 0.5, 0.5, 0.1058], ["Ru", "2h", 0.5, 0.5, 0.3031]], "relaxed_in": "r²SCAN", "before_relaxation": {"source": "a calculated one from the Alexandria database", "space_group": "P4/mmm", "cell": {"a": 3.113, "c": 16.683}, "sites": [["Sc", "1a", 0, 0, 0], ["Nb", "2g", 0, 0, 0.1969], ["Nb", "2g", 0, 0, 0.3988], ["Ru", "1d", 0.5, 0.5, 0.5], ["Ru", "2h", 0.5, 0.5, 0.103], ["Ru", "2h", 0.5, 0.5, 0.2989]]}}, "values": {"formation_energy_eV_per_atom": -0.364, "energy_above_hull_meV_per_atom": 59, "cohesive_energy_eV_per_atom": 6.49, "band_gap_eV": 0.0, "states_at_fermi_level_per_eV_per_atom": 0.92, "unenhanced_sommerfeld_coefficient_mJ_per_K2_per_mol_of_atoms": 2.17, "density_g_per_cm3": 9.63, "volume_Å3_per_atom": 15.9, "magnetic_order": "ferromagnetic", "kind_of_order_is_decided_in_this_method": false, "net_moment_μB_per_formula_unit": 1.2, "dimensions_of_bonding": 3, "is_polar": false, "nearest_neighbours_Å": {"Nb–Ru": 2.7, "Sc–Ru": 2.8}, "neighbours": {"Sc": "8 Ru at 2.80 Å, 2 Nb at 3.17 Å and 4 Sc at 3.17 Å", "Nb1": "8 Ru (4 at 2.70 and 4 at 2.77 Å), 5 Nb (1 at 3.15 and 4 at 3.17 Å) and 1 Sc at 3.17 Å", "Nb2": "8 Ru (4 at 2.72 and 4 at 2.74 Å) and 6 Nb (2 at 3.15 and 4 at 3.17 Å)", "Ru1": "8 Nb at 2.74 Å and 6 Ru (2 at 3.11 and 4 at 3.17 Å)", "Ru2": "4 Nb at 2.70 Å, 4 Sc at 2.80 Å and 5 Ru (1 at 3.12 and 4 at 3.17 Å)", "Ru3": "8 Nb (4 at 2.72 and 4 at 2.77 Å) and 6 Ru (1 at 3.11, 1 at 3.12 and 4 at 3.17 Å)"}, "lowest_mixture_of_other_formulas": [{"formula": "NbRu", "space_group": "Immm", "share_of_atoms": 0.6, "formation_energy_eV_per_atom": -0.309, "structure_is_by_analogy": true}, {"formula": "ScNbRu2", "space_group": "Fm-3m", "share_of_atoms": 0.4, "formation_energy_eV_per_atom": -0.595, "structure_is_from": "the Materials Project"}], "energy_above_that_mixture_meV_per_atom": 59}, "notes_on_the_results": {"notes": ["The magnetic order is undecided, since the lowest states are too close to rank with confidence. DFT often gives a metal weak moments that the real one lacks, so this one's may not be real."]}, "run_times": {"relaxation_and_ground_state": ["The learned potential PET-MAD, first guess at the structure, which DFT may not use (10 atoms): 13 s on 4 vCPUs (AMD EPYC).", "r²SCAN single point, 5 runs (10 atoms): from 9 s (256 k-points, light settings) to 28 s (256 k-points, spin-polarised, light settings) on 4 vCPUs (AMD EPYC), summing to 84 s.", "r²SCAN single point, 9 runs (spin-polarised): from 11 s (10 atoms, 576 k-points) to 47 s (20 atoms, 288 k-points) on 16 vCPUs (AMD EPYC), summing to 3.3 min.", "r²SCAN relaxation, 5 runs (spin-polarised): from 23 s (10 atoms, 288 k-points, 7 steps) to 96 s (20 atoms, 288 k-points, 7 steps) on 16 vCPUs (AMD EPYC), summing to 3.8 min.", "r²SCAN single point, 5 runs (spin-polarised, light settings): from 33 s to 4.1 min (both of those: 20 atoms, 128 k-points) on 16 vCPUs (AMD EPYC), summing to 9.2 min.", "r²SCAN single point with band energies (10 atoms, 576 k-points, bands at 162 k-points, spin-polarised): 21 s on 16 vCPUs (AMD EPYC).", "Together these used 4.6 vCPU-hours."]}}